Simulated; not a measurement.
{"fragment": "SiH2Cl2", "formula": "SiH2Cl2", "face": "C49-TiSi₂(021)", "about": "Part of a network of reactions for the thermal atomic layer deposition of TiSi2 on itself. The slab was cut from the crystal at rev-vdW-DF2's lattice (a = 3.537, b = 13.585, c = 3.572 Å), and is 8.6 Å thick, with its lowest 56% of atoms held and Si outermost. In rev-vdW-DF2 it had the lowest surface energy, by only 0.1%, of 34 endings of 9 low-index faces that aren't polar, each in its smallest cell, at chemical potentials midway between those of the film's equilibria with its two neighbouring solids. In rev-vdW-DF2's tests of this slab with Cl, CO and an adatom, a finer k-mesh than the energies' moved an energy of adsorption by up to 0.010 eV (0.7%), a wider cell (where the site was the same) by 0.01 eV (0.8%), and more held layers by 0.04 eV (3.3%), where the percentages are of those energies' mean size. By rev-vdW-DF2's static energies this ending would take up more Si even at the film's Si-poor limit, so a lone fragment here binds to a face that would probably be partly covered. The solid TiSi2 of a cycle's reactions is the usual form, against which this one's static energy is -0.015 eV an atom in rev-vdW-DF2. The film is taken to be this form of the crystal, though it may grow in another, or be amorphous.", "method": "Plane-wave PAW DFT. rev-vdW-DF2 made the structures and vibrations, from starts that learned potentials proposed, and r²SCAN+rVV10, optB88-vdW and RPBE are single points on those structures. optB88-vdW is close kin to rev-vdW-DF2, so their agreement shows little, and RPBE has no dispersion, so it binds large fragments too weakly. A star marks what is adsorbed. Each fragment is alone in its cell on a clean face, where a film that grows is crowded and rough. Energies are electronic, with no zero-point energy unless they say so. The slab is Ti30Si60, with its lowest 50 atoms held, in a cell of 1.36 nm² by 27.5 Å, with a dipole correction. Its k-mesh is 2×2 shifted for structures and 3×3 for energies, which are extrapolated from a Gaussian smearing of 0.2 eV. Each energy had a search for lower electronic states. rev-vdW-DF2's also tested for a magnet, and the other methods have spin only where it found one. Free molecules and solids were relaxed in rev-vdW-DF2 too, in cells and meshes of their own, and each method has one cutoff for them and the slab. Atoms count as bonded within 1.22 times the sum of their covalent radii plus 0.1 Å, and hollows of different stacking aren't told apart. Wavenumbers are with the slab held still, so by the reduced mass the stretch of a bond to one of its atoms is too low, by up to about half where that atom is much the lighter.", "search": "The learned potential PET-MAD relaxed 112 starts, which were made by bringing the free molecule down onto the face, so a form that lies behind a barrier isn't among them. It then tried 64 changes to the lowest. Another learned potential relaxed 144 more starts. DFT relaxed 5 of the proposed structures.", "known_errors": ["Against 9 binding energies of H, O and small molecules on Ru, Rh and Ir, derived from measurements, the mean absolute error was 0.33 eV (29% of the mean size) in rev-vdW-DF2, 0.49 (43%) in r²SCAN+rVV10, 0.33 (29%) in optB88-vdW and 0.29 (25%) in RPBE. In rev-vdW-DF2, all of them were too strong. RPBE's error is mostly that of NH₃ and two alkanes, which it binds too weakly or not at all. In rev-vdW-DF2, 7 differences between them of over 0.2 eV (0.61 on average) were 25% off, and 100% had the right sign. So rev-vdW-DF2 missed our pass mark (0.2 eV and 25%, with differences under 50% off and 85% right in sign). Trends between faces are barely tested. No measured case had a halogen, a precursor or a large ligand, or was on Mo or a compound.", "A random 75 early fragments were searched again, about three times as hard and from another seed. In rev-vdW-DF2 that found a state over 0.1 eV lower (3% of a mean formation energy) in 6 of them, by at most 0.8 eV. The larger ones among them had had about 50 to 65 starts on PET-MAD, where later ones have 112."], "adsorption_energy_eV": {"reaction": "SiH2Cl2(g) → SiH2Cl2*", "rev-vdW-DF2": -0.33, "r²SCAN+rVV10": -0.33, "optB88-vdW": -0.41, "RPBE": 0.16, "range": "0.57 eV, 185% of their mean size (0.08 eV without RPBE)", "signs": "differ, but only by RPBE's"}, "formation_energy_eV": {"reaction": "2 HCl(g) + SiH4(g) → SiH2Cl2* + 2 H2(g)", "rev-vdW-DF2": -1.92, "r²SCAN+rVV10": -2.0, "optB88-vdW": -2.06, "RPBE": -1.26, "range": "0.80 eV, 44% of their mean size (0.14 eV without RPBE)", "signs": "agree"}, "desorption": {"about": "Whole, by detailed balance with an ideal gas, assuming that every collision sticks with no barrier, on 15 sites a nm². It may react sooner. The adsorbate's atoms vibrate harmonically on a rigid slab, with imaginary modes and those under 50 cm⁻¹ raised to that, which understates the entropy of what is loosely bound.", "°C": [200, 300, 400], "rev-vdW-DF2_zero_point_change_on_adsorbing_eV": 0.02, "free_energy_of_adsorption_at_10_Pa_eV": {"rev-vdW-DF2": [0.83, 1.05, 1.28], "r²SCAN+rVV10": [0.82, 1.05, 1.27], "optB88-vdW": [0.74, 0.97, 1.19]}, "log10_rate_constant_per_s": {"rev-vdW-DF2": [12.7, 13.1, 13.4], "r²SCAN+rVV10": [12.7, 13.1, 13.3], "optB88-vdW": [11.8, 12.4, 12.7], "range": [0.9, 0.7, 0.7]}, "unbound_at_this_structure_or_too_weakly_bound_for_a_rate_in": ["RPBE"]}, "in_rev-vdW-DF2": {"bonded": "no bond to the slab", "bonds_to_the_slab_Å": "none, and the nearest contact is 3.33 Å", "own_bonds_Å": {"Cl1–Si2": 2.06, "Si2–H3": 1.48, "Si2–H4": 1.48, "Si2–Cl5": 2.06}, "bader_charge_e": -0.04, "bader_charges_e": {"Cl1": -0.76, "Si2": 2.74, "H3": -0.64, "H4": -0.63, "Cl5": -0.76}, "work_function_eV": {"clean": 4.95, "with_it": 4.74}, "largest_move_of_a_slab_atom_Å": 0.01, "wavenumbers_cm-1": "10 13 18 38 40 72 177 496 545 567 678 830 912 2196 2216", "structure_Å": "Cl1 0.00 0.00 3.07; Si2 1.94 -0.41 3.63; H3 2.85 0.54 2.95; H4 2.01 -0.34 5.11; Cl5 2.43 -2.33 3.06"}, "doubts": ["Some of these results are doubtful; see the notes after them."], "notes_on_the_results": {"doubts": ["In DFT 3 of its 5 starts didn't stay whole, and the lowest of those became SiHCl* + Cl* + H*, so this minimum may be a high and short-lived one, whose energy is no guide to how strongly the face binds it."]}, "run_times": ["a search for a fragment's poses with the learned potential PET-MAD (95 atoms): 527 s on 16 vCPUs (AMD EPYC).", "relaxations with a learned potential, and not DFT (95 atoms): 17 s on one shared H100.", "rev-vdW-DF2 relaxation of a slab, 6 runs (90 to 95 atoms): 52 to 600 s each on 16 vCPUs (AMD EPYC, Intel Xeon).", "rev-vdW-DF2 single point on a slab, with a search for lower electronic states, 3 runs (90 to 95 atoms): 22 to 407 s each on 16 vCPUs (AMD EPYC).", "r²SCAN+rVV10 single point on a slab, with a search for lower electronic states, 2 runs (90 to 95 atoms): 124 to 199 s each on 16 vCPUs (AMD EPYC).", "optB88-vdW single point on a slab, with a search for lower electronic states, 2 runs (90 to 95 atoms): 56 to 68 s each on 16 vCPUs (AMD EPYC, Intel Xeon).", "RPBE single point on a slab, with a search for lower electronic states, 2 runs (90 to 95 atoms): 38 to 43 s each on 16 vCPUs (AMD EPYC).", "rev-vdW-DF2 force constants of an adsorbate by finite differences in the DFT code (95 atoms): 1,010 s on 16 vCPUs (AMD EPYC)."]}